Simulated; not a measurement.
{"formula": "RbNdTe4", "space_group": "P4/nbm", "property": "Raman spectrum", "method": {"name": "harmonic modes at Γ, from force constants by displacements in r²SCAN+rVV10, and Born charges and Raman tensors by perturbation theory in r²SCAN, with Placzek's formula for a powder's areas at 532 nm and 300 K, off resonance", "program": "Our DFT code, with our own scripts for the modes, their symmetries and their areas", "known_error": "In our tests on 40 insulators, half of 110 measured Raman lines were met within 1.4%, and nine in ten within 7%; the line of largest area was the one that is measured strongest in 8 of 10 crystals (whose spectra we took from memory), and no efficiency was set against a measured one."}, "notes": ["Strongest means of largest area. Widths aren't calculated, and a narrow line may stand taller.", "Only a few kinds of bond are examined in naming a mode's motion, so it may also stretch others.", "Our tests of these vibrations against measurement had no crystal with a partly filled 4f shell in the core.", "The values leave out spin–orbit coupling.", "The remaining notes are on the crystal's structure and ground state.", "Nd is calculated as trivalent, with its 4f electrons held in the core, so their moment and levels are left out. Its PAW file is pslibrary's, regenerated with an added f projector that was set by agreement with VASP.", "Without spin–orbit coupling, a narrow gap in r²SCAN+rVV10 of a compound of Sb, Te, Hg or Tl can be too wide as well as too narrow.", "The ground state's values with spin–orbit coupling are our DFT code's without it, plus the changes that VASP finds in r²SCAN, since our DFT code can't add it with our PAW files that hold 4f electrons in the core."], "caution": "Some of these results are doubtful; see the notes after them.", "structure": {"origin_choice": 2, "cell": {"a": 6.939, "c": 9.04}, "sites": [["Rb", "2a", 0.25, 0.25, 0], ["Nd", "2b", 0.25, 0.25, 0.5], ["Te", "8m", 0.1076, 0.8924, 0.2904]], "relaxed_in": "r²SCAN+rVV10", "starting_structure": "a measured one from the Crystallography Open Database"}, "values": {"lines_allowed_by_symmetry": 10, "strongest_line_cm-1": 170, "strongest_line_percent_of_area": 65, "strongest_line_efficiency_1e-9_per_cm_per_sr": 43000, "total_efficiency_1e-9_per_cm_per_sr": 67000, "lines": [{"frequency_cm-1": 49, "symmetry": "Eg", "area_percent_of_strongest": null, "kinetic_energy_and_motion": "Te 48%, Rb 35%, Nd 17%"}, {"frequency_cm-1": 56, "symmetry": "Eg", "area_percent_of_strongest": "<1", "kinetic_energy_and_motion": "Te 79%, Rb 19%; shifts Te₂ groups"}, {"frequency_cm-1": 72, "symmetry": "B2g", "area_percent_of_strongest": "<1", "kinetic_energy_and_motion": "Te 100%; shifts Te₂ groups"}, {"frequency_cm-1": 77, "symmetry": "Eg", "area_percent_of_strongest": "<1", "kinetic_energy_and_motion": "Te 59%, Rb 29%"}, {"frequency_cm-1": 89, "symmetry": "A1g", "area_percent_of_strongest": 7, "kinetic_energy_and_motion": "Te 100%; shifts Te₂ groups"}, {"frequency_cm-1": 95, "symmetry": "Eg", "area_percent_of_strongest": "<1", "kinetic_energy_and_motion": "Te 82%, Rb 17%; shifts Te₂ groups"}, {"frequency_cm-1": 113, "symmetry": "B1g", "area_percent_of_strongest": "<1", "kinetic_energy_and_motion": "Te 100%; turns Te₂ groups"}, {"frequency_cm-1": 128, "symmetry": "Eg", "area_percent_of_strongest": "<1", "kinetic_energy_and_motion": "Nd 68%, Te 32%; stretches Nd–Te"}, {"frequency_cm-1": 170, "symmetry": "A1g", "area_percent_of_strongest": 100, "kinetic_energy_and_motion": "Te 100%; stretches Te–Te"}, {"frequency_cm-1": 181, "symmetry": "B2g", "area_percent_of_strongest": 45, "kinetic_energy_and_motion": "Te 100%; stretches Te–Te"}], "optical_modes_by_where_symmetry_allows_them": {"Raman": "2A1g + B1g + 2B2g + 5Eg", "infrared": "3A2u + 4Eu", "neither Raman nor infrared": "A1u + 3A2g + 2B1u + B2u"}, "mean_electronic_permittivity": 8.55}, "ground_state": {"method": "r²SCAN+rVV10", "program": "our DFT code", "energy_above_hull_meV_per_atom": 0, "magnetic_order_without_4f_moments": "none"}, "notes_on_the_results": {"notes": ["Its lines under 50 cm⁻¹ aren't counted among the strongest, in the shares or in the efficiencies. They lie close to the laser's own line, and their areas go nearly as the inverse square of an unsure frequency. As calculated, and in percent of the strongest line above 50 cm⁻¹, the area is under 1 at 49 cm⁻¹.", "In the vibration at 170 cm⁻¹, with the largest move of an atom taken as 0.1 Å, the first-order changes of length include +0.20 Å for Te–Te (2.80 Å long), −0.04 Å for Nd–Te (3.27 Å long) and −0.02 Å for Rb–Te (3.75 Å long).", "With a least direct gap of only 1.19 eV in r²SCAN+rVV10, the Raman strengths are rough, and in our test a gap of 1.2 eV gave ZnO the wrong strongest line. They grow fast as a gap narrows, so any error in the gap shows in them, and a laser of 2.33 eV that is near the real gap, or above it, gives other strengths, by resonance.", "A separate calculation of its harmonic spectrum, by frozen waves, found no imaginary mode at its own wavevectors."]}, "run_times": {"this_property": ["Our DFT code, r²SCAN+rVV10 finite-difference Γ-point phonons with their ground state (12 atoms, 64 k-points): 3.9 min on 16 vCPUs (Intel Xeon).", "Our DFT code, r²SCAN DFPT permittivity and Born charges with their ground state (12 atoms, 64 k-points, 240-point k-mesh for the field's response in a reduced basis): 7.0 min on 16 vCPUs (AMD EPYC).", "Our DFT code, r²SCAN DFPT Raman tensors and χ⁽²⁾ with their ground state (12 atoms, 48 k-points, 800-point k-mesh for the field's response in a reduced basis): 23 min on 16 vCPUs (AMD EPYC).", "Together these used 9.0 vCPU-hours."]}}